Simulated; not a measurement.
{"formula": "Ag8SnSe6", "space_group": "Pmn2_1", "property": "relaxed structure and ground state", "method": {"name": "PBEsol", "program": "dft", "in_general": "The crystal is relaxed with density functional theory in a plane-wave PAW code, using PBEsol, a GGA functional, with spin. DFT starts from a learned potential's guess (PET-MAD or PET-OMat) where that lies near the starting structure, and from the starting structure too where the guess goes far. A few collinear magnetic orders are tried wherever a moment survives, and the relaxation keeps the starting symmetry unless such an order lowers it. All this is at 0 K, for perfectly ordered crystals, without zero-point energy, spin–orbit coupling, a Hubbard U or long-range dispersion forces."}, "values": {"volume_Å3_per_atom": 22.14, "density_g_per_cm3": 7.28, "formation_energy_eV_per_atom": -0.108, "band_gap_eV": 0.0, "magnetic_order": "none"}, "structure": {"cell": {"a": 7.972, "b": 7.676, "c": 10.854}, "sites": [["Ag", "2a", 0, 0.1266, 0], ["Ag", "2a", 0, 0.208, 0.4268], ["Ag", "4b", 0.2235, 0.6777, 0.0966], ["Ag", "4b", 0.2136, 0.6118, 0.8246], ["Ag", "4b", 0.1892, 0.036, 0.221], ["Sn", "2a", 0, 0.7487, 0.4758], ["Se", "2a", 0, 0.3212, 0.2007], ["Se", "2a", 0, 0.4976, 0.6278], ["Se", "2a", 0, 0.7941, 0.9543], ["Se", "2a", 0, 1.0095, 0.6174], ["Se", "4b", 0.237, 0.2529, 0.847]], "relaxed_in": "PBEsol", "starting_structure": "a measured one from the Crystallography Open Database", "before_relaxation": {"space_group": "Pmn2_1", "cell": {"a": 7.917, "b": 7.822, "c": 11.045}, "sites": [["Ag", "2a", 0, 0.1106, 0], ["Ag", "2a", 0, 0.2229, 0.4368], ["Ag", "4b", 0.1839, 0.6562, 0.1106], ["Ag", "4b", 0.2044, 0.6023, 0.8099], ["Ag", "4b", 0.2058, 0.0287, 0.2284], ["Sn", "2a", 0, 0.7501, 0.4726], ["Se", "2a", 0, 0.303, 0.1999], ["Se", "2a", 0, 0.497, 0.6628], ["Se", "2a", 0, 0.784, 0.9569], ["Se", "2a", 0, 0.992, 0.6109], ["Se", "4b", 0.2387, 0.2485, 0.8506]]}}, "measured": ["Measured at an unlisted temperature: a = 7.917 Å, b = 7.822 Å and c = 11.045 Å (Gulay et al., Journal of Alloys and Compounds, 2002; COD 1509989). The relaxed volume is 2.9% smaller. In the measured cell, the relaxed fractional coordinates put the farthest atom 0.37 Å from its measured place. One Ag atom's nearest neighbours in the measured crystal include Se at 2.44 Å, and in the relaxed one those two lie 2.87 Å apart."], "notes_on_the_results": {"notes": ["Relaxed Ag₈SnSe₆: space group Pmn2_1, 30 atoms in the primitive cell, 22.14 Å³ per atom, 7.28 g/cm³", "Neighbours: Ag1 has 4 Se (1 at 2.60, 1 at 2.64 and 2 at 2.70 Å) and 2 Ag at 2.92 Å [AgSe₄, with angles of 89, 104, 108 and 135°]. Ag2 has 3 Se (1 at 2.57, 1 at 2.60 and 1 at 3.11 Å) and 6 Ag (2 at 2.89 and 4 at 3.00 Å). Ag3 has 5 Se (3 at 2.52 to 2.79 and 2 at 3.27 to 3.46 Å) and 4 Ag (2 at 3.00, 1 at 3.08 and 1 at 3.36 Å). Ag4 has 4 Se at 2.62 to 2.87 Å and 3 Ag (1 at 2.89, 1 at 3.00 and 1 at 3.03 Å) [AgSe₄, with angles of 79 to 136°]. Ag5 has 3 Se (2 at 2.67 and 1 at 2.74 Å) and 5 Ag at 2.92 to 3.08 Å. Sn has 4 Se (3 at 2.52 and 1 at 2.54 Å) [SnSe₄ tetrahedron, angles 102 to 113°]. Se1 has 8 Ag (6 at 2.60 to 2.70 and 2 at 3.46 Å). Se2 has 1 Sn at 2.54 Å and 5 Ag (2 at 2.60, 2 at 2.87 and 1 at 3.11 Å). Se3 has 5 Ag (2 at 2.52, 1 at 2.60 and 2 at 2.62 Å). Se4 has 1 Sn at 2.52 Å and 5 Ag (1 at 2.57, 2 at 2.74 and 2 at 3.27 Å). Se5 has 1 Sn at 2.52 Å and 4 Ag at 2.67 to 2.79 Å. The shortest Ag–Sn distance is 3.57 Å.", "DFT ends in this structure both from the starting structure and from a learned potential's guess.", "Formation energy: −0.108 eV per atom, from fcc Ag (space group Fm-3m), white Sn (space group I4_1/amd; PBEsol puts this form 26 meV per atom lower than grey Sn) and trigonal Se (space group P3_121).", "Magnetism: no moments. No lower state came from starting with parallel spins.", "Band gap (PBEsol): none, or under 0.05 eV, as the valence and conduction bands touch or nearly do. The density of states at the Fermi level, averaged over about 0.1 eV, is under 0.02 per eV per atom."]}, "run_times": {"this_calculation": ["The learned potential PET-MAD, first guess at the structure, which DFT may not use (30 atoms): 13 s on 4 vCPUs (AMD EPYC).", "PBEsol single point, 3 runs (30 atoms): from 69 s (72 k-points, light settings) to 87 s (3×3×3 k-mesh, spin-polarised) on 4 vCPUs (AMD EPYC), summing to 4.0 min.", "PBEsol single point, 3 runs (30 atoms): from 32 s (72 k-points, spin-polarised, light settings) to 69 s (150 k-points) on 16 vCPUs, summing to 2.4 min.", "PBEsol relaxation, 2 runs (30 atoms, 6 steps): 31 s (24 k-points) and 66 s (72 k-points) on 16 vCPUs.", "PBEsol single point with band energies, 3 runs (30 atoms, 72 k-points): from 53 s (bands at 23 k-points) to 98 s (bands at 22 k-points) on 16 vCPUs, summing to 3.6 min.", "Together these used 2.3 vCPU-hours."]}}